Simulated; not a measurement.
{"formula": "Rb2PdC2", "space_group": "P-3m1", "property": "Seebeck coefficient against doping and temperature", "of": {"carriers": "electrons"}, "method": {"name": "Boltzmann equation at a constant relaxation time, on r²SCAN's bands with spin–orbit coupling", "program": "The DFT code and BoltzTraP2 26.3.1", "known_error": "In our only tests with gaps over 1 eV in r²SCAN, on three oxides and TiCoSb, whose gaps reach 2.2 eV, it fell short of all 14 measured coefficients, typically by a third."}, "notes": ["BoltzTraP2 interpolated the bands from 379 k-points that symmetry leaves distinct, and misses further points near the edges by about 1 meV.", "Each mass is that of one parabolic band with as many electrons and the same conductivity or Seebeck coefficient.", "The values without an axis are for grains of all orientations side by side.", "While one sign of carrier conducts, the coefficient depends on how the relaxation time changes with energy, and not on its length. The second set of values has scattering in proportion to the density of states, which in doped crystals missed measurements by more, nearly always falling short, and sometimes had the wrong sign.", "The highest power factor is sought among the dopings of 10¹⁷ to 10²¹ per cm³ that give the coefficient the carriers' own sign, and leave the Fermi level within 0.5 eV of the gap.", "Doping only moves the Fermi level in the static crystal's bands, which is crude at 10²¹ per cm³. Phonon drag and polarons are left out, and whether the crystal can be so doped or so heated isn't calculated.", "The remaining notes are on the crystal's structure and ground state.", "In an intermetallic compound, boride, carbide or silicide of a transition metal, the gap in r²SCAN can be too wide as well as too narrow."], "caution": "Some of these results are doubtful; see the notes after them.", "values": {"net_doping_per_cm3": [1e+18, 1e+19, 1e+20, 1e+21], "seebeck_coefficient_microvolt_per_K": {"300 K": [-514, -318, -140, -39], "600 K": [-607, -410, -219, -71], "900 K": [-660, -462, -268, -98]}, "seebeck_coefficient_with_scattering_by_density_of_states_microvolt_per_K": {"300 K": [-460, -266, -98, -10], "600 K": [-550, -353, -165, -35], "900 K": [-602, -405, -212, -59]}, "seebeck_coefficient_by_axis_microvolt_per_K": {"a": {"300 K": [-514, -318, -139, -28], "600 K": [-602, -405, -213, -55], "900 K": [-650, -452, -256, -82]}, "c": {"300 K": [-514, -318, -140, -44], "600 K": [-610, -413, -223, -79], "900 K": [-666, -468, -274, -105]}}, "conductivity_over_relaxation_time_1e18_per_ohm_m_s": {"300 K": [0.058, 0.57, 5.5, 42], "600 K": [0.053, 0.52, 5.1, 40], "900 K": [0.047, 0.47, 4.6, 38]}, "conductivity_over_relaxation_time_by_axis_1e18_per_ohm_m_s": {"a": {"300 K": [0.031, 0.31, 3.0, 21], "600 K": [0.028, 0.28, 2.7, 19], "900 K": [0.024, 0.24, 2.4, 17]}, "c": {"300 K": [0.11, 1.1, 11, 86], "600 K": [0.1, 1.0, 9.9, 83], "900 K": [0.093, 0.93, 9.1, 78]}}, "undoped_seebeck_coefficient_microvolt_per_K": {"900 K": -129}, "undoped_seebeck_coefficient_with_scattering_by_density_of_states_microvolt_per_K": {"900 K": -695}, "undoped_seebeck_coefficient_by_axis_microvolt_per_K": {"a": {"900 K": -1008}, "c": {"900 K": 95}}, "undoped_conductivity_over_relaxation_time_1e18_per_ohm_m_s": {"900 K": 0.0012}, "undoped_conductivity_over_relaxation_time_by_axis_1e18_per_ohm_m_s": {"a": {"900 K": 0.00035}, "c": {"900 K": 0.0028}}, "undoped_carriers_of_each_sign_per_cm3": {"900 K": 1.4e+16}, "fermi_level_above_the_conduction_band_bottom_eV": {"300 K": [-0.09, -0.03, 0.05, 0.26], "600 K": [-0.24, -0.12, 0.02, 0.25], "900 K": [-0.41, -0.23, -0.04, 0.23]}, "conductivity_mass_in_electron_masses": {"300 K": [0.49, 0.49, 0.51, 0.66], "600 K": [0.54, 0.54, 0.55, 0.7], "900 K": [0.6, 0.6, 0.61, 0.75]}, "seebeck_mass_in_electron_masses": {"300 K": [1.2, 1.2, 1.2, 1.3], "600 K": [1.2, 1.2, 1.2, 1.2], "900 K": [1.2, 1.2, 1.2, 1.2]}, "highest_power_factor_over_relaxation_time_1e10_W_per_m_K2_s": {"300 K": 11, "600 K": 28, "900 K": 44}, "doping_at_that_power_factor_per_cm3": {"300 K": 1e+20, "600 K": 3e+20, "900 K": 4e+20}, "seebeck_coefficient_at_that_power_factor_microvolt_per_K": {"300 K": -135, "600 K": -144, "900 K": -161}, "gap_of_these_bands_eV": 1.65}, "structure": {"cell": {"a": 5.386, "c": 5.267}, "sites": [["Rb", "2d", "1/3", "2/3", 0.2834], ["Pd", "1a", 0, 0, 0], ["C", "2c", 0, 0, 0.3801]], "relaxed_in": "r²SCAN", "starting_structure": "a measured one from the Crystallography Open Database"}, "ground_state": {"method": "r²SCAN", "program": "dft", "energy_above_hull_meV_per_atom": 0, "magnetic_order": "none"}, "notes_on_the_results": {"notes": ["The bands have a gap of 1.65 eV, against a gap of 1.73 eV without spin–orbit coupling.", "Within 0.3 eV of their bottom, the conduction bands have minima at L (3 valleys). Valleys with a barrier of under 15 meV between them count as one.", "The undoped values hang on the gap, and the coefficient above all on the assumption that electrons and holes have the same relaxation time. At 900 K they hold only for a perfect crystal, since a real one's defects can outnumber so few carriers. At 900 K the coefficient can be tens of μV/K off, since the sums count no state over 18 kT from the Fermi level. At 300 and 600 K the gap is too wide for the sums to give them."]}, "run_times": {"this_property": ["r²SCAN+SOC single point with band energies, 3 runs (5 atoms, 5×5×5 k-mesh): from 8 s (bands at 42 k-points) to 11 s (bands at 249 k-points) on 16 vCPUs (AMD EPYC), summing to 28 s.", "BoltzTraP2, band interpolation and Boltzmann transport (5 atoms, 6 bands, 379 irreducible k-points): 6 s on 4 vCPUs (AMD EPYC).", "BoltzTraP2, band interpolation and search for valleys (5 atoms, 6 bands, 379 irreducible k-points): 4 s on 4 vCPUs (AMD EPYC).", "Together these used 8.1 vCPU-minutes."]}}